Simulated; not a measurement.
{"formula": "EuBiW2O9", "space_group": "Pnma", "property": "the gap and the moments in a hybrid functional", "method": {"name": "a hybrid functional, starting from the crystal as relaxed in r²SCAN", "program": "dft", "settings": {"hybrid": "r2SCANh"}, "run_in": "r²SCANh", "as_run": ["The DFT code calculated the crystal as relaxed in r²SCAN, with no atom moved and in its magnetic order, in r²SCANh, which has 10% exact exchange at every range, with the rest of exchange and correlation from r²SCAN."], "in_general": "Bands and any moments are made self-consistent in the hybrid from the ground state's magnetic order, with atoms held and without spin–orbit coupling. The less a crystal screens, the more exact exchange it needs. In our tests against 125 nonmagnetic solids' measured gaps, HSE06 was mostly nearer where PBE0 gave under 5 eV, which averaged 0.5 too wide. PBE0 was nearer above. Beyond 6.5 eV both fell short. The DFT code gives the levels and the moments, and our own scripts find the band edges among them.", "caveats": ["Spin–orbit coupling, which is left out, may narrow this gap. In our tests on 266 insulators with bismuth, pooled over methods from PBE and r²SCAN to hybrids and G₀W₀, it took 0.45 eV off the gap in the median, and up to 1.7."]}, "notes": ["The DFT code calculated the crystal as relaxed in r²SCAN, with no atom moved and in its magnetic order, in r²SCANh, which has 10% exact exchange at every range, with the rest of exchange and correlation from r²SCAN."], "values": {"band_gap_by_r²SCANh_in_eV": 1.73}, "structure": {"cell": {"a": 32.385, "b": 5.664, "c": 3.994}, "sites": [["Eu", "4c", 0.1671, 0.25, 0.2326], ["Bi", "4c", 0.0274, 0.25, 0.8008], ["W", "4c", 0.2942, 0.25, 0.2965], ["W", "4c", 0.4217, 0.25, 0.7946], ["O", "4c", 0.2404, 0.25, 0.2243], ["O", "4c", 0.298, 0.25, 0.7424], ["O", "4c", 0.4275, 0.25, 0.2406], ["O", "8d", 0.0284, 0.5225, 0.234], ["O", "8d", 0.1117, 0.5036, 0.2334], ["O", "8d", 0.1784, 0.0243, 0.729]], "relaxed_in": "r²SCAN", "starting_structure": "a measured one from the Crystallography Open Database"}, "notes_on_the_results": {"notes": ["Band gap (r²SCANh): 1.73 eV, indirect, from a point near k = (0.17, 0.37, 0.5) to a point near k = (0, 0.28, 0.06). Both edges belong to the majority spin. The least direct gap within one spin is 1.76 eV, at a point near k = (0.17, 0.3, 0). Spin–orbit coupling, which is left out, may narrow this gap. In our tests on 266 insulators with bismuth, pooled over methods from PBE and r²SCAN to hybrids and G₀W₀, it took 0.45 eV off the gap in the median, and up to 1.7. r²SCAN's own gap is 0.35 eV, and its least direct gap within one spin is 0.41 eV. Here k is in the reciprocal axes of the conventional cell.", "Moments in r²SCANh: Eu 5.91 (5.93 before) μB, with a net moment of 6.00 μB per formula unit."]}, "run_times": {"this_calculation": ["r²SCANh single point (52 atoms, 15 k-points, spin-polarised): 90 s on 32 vCPUs (AMD EPYC).", "r²SCANh single point with band energies (52 atoms, 15 k-points, bands at 3 k-points, spin-polarised): 2.3 min on 32 vCPUs (AMD EPYC).", "Together these used 2.0 vCPU-hours."]}}